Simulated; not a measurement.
{"formula": "CaSbS2F", "space_group": "P4/nmm", "property": "band gap under pressure", "method": {"name": "r²SCAN+rVV10, from cells of slightly less and more volume with the shape and atoms relaxed, at 0 K", "program": "dft", "known_error": "In our tests of r²SCAN on nine mostly stiff crystals without moments, the gap's dE/d ln V was on average 1.0 eV from the measured one and its dE/dP 7 meV per GPa, though a soft crystal's error per GPa can be many times that."}, "notes": ["Its molecules, chains or layers are only weakly bound to one another, so the modulus, and any slope per GPa, is rough."], "caution": "Some of these results are doubtful; see the notes after them.", "structure": {"origin_choice": 2, "cell": {"a": 3.861, "c": 13.556}, "sites": [["Ca", "2c", 0.25, 0.25, 0.0981], ["Sb", "2c", 0.25, 0.25, 0.6381], ["S", "2c", 0.25, 0.25, 0.3815], ["S", "2c", 0.25, 0.25, 0.8147], ["F", "2a", 0.75, 0.25, 0]], "relaxed_in": "r²SCAN+rVV10", "starting_structure": "a calculated one, made by putting other elements into a structure from the Materials Project or the Crystallography Open Database and relaxing it with the learned potential PET-OMat"}, "values": {"gap_slope_with_pressure_meV_per_GPa": -39.1, "gap_slope_with_log_volume_eV": 2.2, "least_direct_gap_slope_with_log_volume_eV": 2.2, "hydrostatic_bulk_modulus_GPa": 56.4}, "ground_state": {"method": "r²SCAN+rVV10", "program": "dft", "energy_above_hull_meV_per_atom": 4, "band_gap_eV": 0.09, "band_gap_with_spin_orbit_eV": 0.0, "magnetic_order": "none"}, "notes_on_the_results": {"notes": ["With 1% less and more volume (steps of 0.01 in ln V), and the shape and atoms relaxed, the pressure changes by +0.59 and −0.54 GPa, which is a bulk modulus of 56.4 GPa. Each 1% of volume changes a by 0.22% and c by 0.57%.", "The r²SCAN+rVV10 gap changes by −20 meV when squeezed and by +24 meV when stretched, so dE/d ln V is 2.20 eV and dE/dP is −39.1 meV per GPa.", "The gap stays direct, so the least direct gap has nearly the same slope.", "Its elastic constants didn't settle whether the structure is mechanically stable, and these results are for it with its symmetry kept.", "Spin–orbit coupling closes the gap in r²SCAN+rVV10, so these values, which leave it out, may be far off.", "The remaining notes are on the crystal's structure and ground state.", "In r²SCAN+rVV10, a gap as narrow as this crystal's is often half the real one, or less."]}, "run_times": {"this_property": ["r²SCAN+rVV10 relaxation in a fixed cell, 5 runs (10 atoms, 196 k-points): from 6 s (1 step) to 11 s (5 steps) on 16 vCPUs (AMD EPYC), summing to 44 s.", "r²SCAN+rVV10 single point with band energies, 3 runs (10 atoms, 128 k-points, bands at 89 k-points): 8 to 10 s each on 16 vCPUs (AMD EPYC), summing to 28 s.", "Together these used 19 vCPU-minutes."]}}